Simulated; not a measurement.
{"formula": "BaHg4F12", "space_group": "Im-3m", "property": "band gap", "method": {"name": "HSE06, without phonons or spin–orbit coupling, but for the values that name the coupling", "program": "dft", "known_error": "In our tests HSE06 closed several narrow gaps, of up to 0.3 eV, and an optical one of 0.75 eV. A zero can also be false where the real crystal has a lower symmetry."}, "notes": ["The calculation keeps the crystal's symmetry, so it could miss a gap that needs orbitals or charges to order, or atoms to pair."], "caution": "The crystal's structure or ground state is in some doubt; see the notes after the results.", "structure": {"cell": {"a": 8.773}, "sites": [["Ba", "2a", 0, 0, 0], ["Hg", "8c", 0.25, 0.25, 0.25], ["F", "24h", 0, 0.2286, 0.2286]], "relaxed_in": "r²SCAN", "starting_structure": "a calculated one from the Alexandria database"}, "values": {"band_gap_eV": 0.0, "band_gap_with_spin_orbit_eV": 0.0}, "ground_state": {"method": "r²SCAN", "program": "dft", "energy_above_hull_meV_per_atom": 36, "band_gap_eV": 0.0, "band_gap_with_spin_orbit_eV": 0.0, "magnetic_order": "none"}, "notes_on_the_results": {"notes": ["When HSE06 is made self-consistent with spin–orbit coupling, there is still no gap.", "The remaining notes are on the crystal's structure and ground state.", "The crystal's relaxation began in space group Im-3 with 17 atoms in the primitive cell, and ended within 0.03 Å of the higher symmetry of space group Im-3m.", "The ground state's Fermi level lies about 0.4 eV below a gap of about 1.8 eV, with 2 holes between them for every 17 atoms.", "By the formula's charges, there are holes on its Hg or its anions, which r²SCAN may spread too far. So the real crystal may have moments or a gap, as most other salts with such holes do in our calculations."]}, "run_times": {"this_property": ["HSE06 single point with band energies (17 atoms, 4×4×4 k-mesh, bands at 1 k-point): 35 s on 16 vCPUs (Intel Xeon).", "r²SCAN+SOC single point with band energies (17 atoms, 5×5×5 k-mesh, with a search for the band edges over many further k-points): 24 s on 16 vCPUs (Intel Xeon).", "HSE06+SOC single point (17 atoms, 4×4×4 k-mesh): 3.9 min on 32 vCPUs (Intel Xeon).", "Together these used 2.4 vCPU-hours."]}}